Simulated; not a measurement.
{"formula": "TiTa2Rh", "space_group": "P4mm", "property": "electric field gradients and quadrupole couplings", "method": {"name": "r²SCAN", "program": "dft", "known_error": "In our tests on 74 crystals, 83 quadrupole couplings of various elements lay typically 10% from the measured ones, and within 25% four times in five, though small ones can be far off."}, "notes": ["The gradients are for atoms at rest. Vzz is the tensor's principal value of largest size. A coupling is the size of eQVzz/h, for the isotope's tabulated quadrupole moment Q (Stone, IAEA, INDC(NDS)-0833, 2021). A site's number counts its element's sites in the structure's order.", "Spin–orbit coupling is left out, which can move the gradients at and beside Ta. In our tests it moved some heavy elements' by next to nothing, and Bi's in Bi₂Se₃ by over half."], "caution": "Some of these results are doubtful; see the notes after them.", "structure": {"cell": {"a": 3.176, "c": 6.519}, "sites": [["Ti", "1a", 0, 0, 0], ["Ta", "1a", 0, 0, 0.4847], ["Ta", "1b", 0.5, 0.5, 0.7478], ["Rh", "1b", 0.5, 0.5, 0.2427]], "relaxed_in": "r²SCAN", "starting_structure": "a calculated one from the Alexandria database"}, "values": {"sites": {"Ti": {"Vzz_1e21_V_per_m2": 0.5, "asymmetry": 0.0, "Vzz_axis": "along c", "isotope": "49Ti", "quadrupole_coupling_size_MHz": 3.01, "highest_NQR_line_MHz": 0.644}, "Ta1": {"Vzz_1e21_V_per_m2": 2.44, "asymmetry": 0.0, "isotope": "181Ta", "quadrupole_coupling_size_MHz": 187, "highest_NQR_line_MHz": 40.1}, "Ta2": {"Vzz_1e21_V_per_m2": 26.1, "asymmetry": 0.0, "isotope": "181Ta", "quadrupole_coupling_size_MHz": 2004, "highest_NQR_line_MHz": 430}, "Rh": {"Vzz_1e21_V_per_m2": -9.59, "asymmetry": 0.0}}}, "ground_state": {"method": "r²SCAN", "program": "dft", "energy_above_hull_meV_per_atom": 55, "magnetic_order": "none"}, "notes_on_the_results": {"notes": ["At Ta1, Ta2 and Rh, a coarser mesh of k-points may change the gradient by up to a quarter, or by 0.04 × 10²¹ V/m² where it is small."]}, "run_times": {"this_property": ["r²SCAN single point with electric field gradients (4 atoms, 15,000 k-points): 20 s on 16 vCPUs (AMD EPYC).", "r²SCAN single point with electric field gradients (4 atoms, 5,832 k-points): 34 s on 4 vCPUs (AMD EPYC).", "Together these used 7.6 vCPU-minutes."]}}